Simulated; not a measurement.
{"formula": "ScTi2Pd9", "space_group": "P4/mmm", "property": "Bader charges", "method": {"name": "r²SCAN, with Bader's analysis of the density", "program": "our DFT code", "known_error": "In our tests on over 100 crystals, our DFT code's and VASP's mean charges of an element differed by 0.01 e in the median, and by about 0.3 e at most, in perchlorates, where our DFT code's match a calculation with all the electrons."}, "notes": ["Sites are numbered by element in the order of the structure's list, and are given only where an element's atoms differ by 0.05 e or more.", "A Bader charge is not an oxidation state: in a salt it's usually smaller, and in an alloy it also counts how the atoms share the space.", "Our own script averages the atoms' charges, and gives any maximum of the density on a bond between two like atoms of a non-metal or metalloid to those atoms.", "Electrons between the atoms, as in an electride, count as an atom's unless the density has a maximum there."], "values": {"mean_charges_e": {"Sc": 1.66, "Ti": 1.59, "Pd": -0.54}, "charges_of_unlike_sites_e": {"Pd1": -0.6, "Pd2": -0.51, "Pd3": -0.5, "Pd4": -0.55}, "mean_basin_volumes_Å3": {"Sc": 9.9, "Ti": 9.6, "Pd": 16.8}}, "structure": {"cell": {"a": 3.918, "c": 11.765}, "sites": [["Sc", "1a", 0, 0, 0], ["Ti", "2g", 0, 0, 0.3327], ["Pd", "1c", 0.5, 0.5, 0], ["Pd", "2e", 0, 0.5, 0.5], ["Pd", "2h", 0.5, 0.5, 0.3367], ["Pd", "4i", 0, 0.5, 0.1738]], "relaxed_in": "r²SCAN", "starting_structure": "a calculated one from the Alexandria database"}, "ground_state": {"method": "r²SCAN", "program": "our DFT code", "energy_above_hull_meV_per_atom": 0, "magnetic_order": "none"}, "run_times": {"this_property": ["Our DFT code, r²SCAN single point with Bader charges (12 atoms, 486 k-points): 31 s on 4 vCPUs (AMD EPYC)."]}}